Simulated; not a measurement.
{"formula": "RbTlRhCl6", "space_group": "P312", "property": "relaxed structure and formation energy", "method": {"name": "r²SCAN+rVV10", "program": "our DFT code"}, "notes": ["A learned potential took the relaxation's first steps, and DFT finished it. No distortion of lower symmetry was looked for, except any that an order of spins or orbitals brings, so the crystal may be unstable against one.", "The values with spin–orbit coupling rest on a further run, with no atom moved and the spins started along c. All the others leave it out. In our tests on six compounds, our DFT code and VASP differed by 0.01 eV per atom on average in the coupling's effect on the formation energy.", "The hull is built from a list of measured and predicted phases of these elements, in the same method. Most of those were relaxed by a learned potential and then loosely by DFT, which in a few left the potential's cell as it was.", "In our tests the cohesive energies of 22 transition metals missed by 0.4 eV per atom on average, and a compound carries its elements' errors in proportion.", "Without spin–orbit coupling, which lowers free atoms of Tl, Pb, Bi and Po, the cohesive energy is too high.", "The formation energy is relative to bcc Rb, hcp Tl, fcc Rh and Cl₂ molecules.", "Our list of phases has no other structure of this formula, so none was compared.", "Its gap is called direct or indirect in the zone of the magnetic cell, which is twice as large as the crystal's primitive cell and folds its bands.", "r²SCAN+rVV10 can choose the wrong magnetic order, or give one to a crystal that really has none."], "caution": "Some of these results are doubtful; see the notes after them.", "values": {"formation_energy_eV_per_atom": -1.208, "energy_above_hull_meV_per_atom": 107, "cohesive_energy_eV_per_atom": 3.08, "band_gap_eV": 0.32, "gap_is_direct": false, "least_direct_gap_eV": 0.38, "density_g_per_cm3": 3.64, "volume_Å3_per_atom": 30.7, "magnetic_order": "antiferromagnetic", "kind_of_order_is_decided_in_this_method": true, "net_moment_μB_per_formula_unit": 0.0, "formation_energy_with_spin_orbit_eV_per_atom": -1.193, "band_gap_with_spin_orbit_eV": 0.31, "dimensions_of_bonding": 3, "is_polar": false, "nearest_neighbours_Å": {"Rh–Cl": 2.34, "Tl–Cl": 2.87, "Rb–Cl": 3.22}, "neighbours": {"Rb": "6 Cl at 3.22 Å [RbCl₆ octahedron, angles 86 to 103°]", "Tl": "6 Cl at 2.87 Å [TlCl₆ octahedron, angles 71 to 99°]", "Rh": "6 Cl at 2.34 Å [RhCl₆ octahedron]", "Cl": "1 Rh at 2.34 Å, 1 Tl at 2.87 Å (Rh–Cl–Tl 99°) and 1 Rb at 3.22 Å"}, "shortest_distances_of_other_pairs_Å": {"Tl–Rh": 3.99}, "lowest_mixture_of_other_formulas": [{"formula": "Rb3Rh2Cl9", "space_group": "P6_3/mmc", "share_of_atoms": 0.324, "formation_energy_eV_per_atom": -1.576, "structure_is_by_analogy": true}, {"formula": "Tl3Rh2Cl9", "space_group": "P6_3/mmc", "share_of_atoms": 0.259, "formation_energy_eV_per_atom": -1.09, "structure_is_by_analogy": true}, {"formula": "TlRhCl6", "space_group": "C2", "share_of_atoms": 0.222, "formation_energy_eV_per_atom": -0.959, "structure_is_by_analogy": true}, {"formula": "Rb3Tl2Cl9", "space_group": "R-3c", "share_of_atoms": 0.194, "formation_energy_eV_per_atom": -1.59, "structure_is_by_analogy": true}], "energy_above_that_mixture_meV_per_atom": 107}, "structure": {"cell": {"a": 6.903, "c": 6.695}, "sites": [["Rb", "1a", 0, 0, 0], ["Tl", "1d", "1/3", "2/3", 0.5], ["Rh", "1f", "2/3", "1/3", 0.5], ["Cl", "6l", 0.3938, 0.0575, 0.705]], "relaxed_in": "r²SCAN+rVV10", "before_relaxation": {"source": "a calculated one from the Alexandria database", "space_group": "P312", "cell": {"a": 7.102, "c": 6.863}, "sites": [["Rb", "1a", 0, 0, 0], ["Tl", "1d", "1/3", "2/3", 0.5], ["Rh", "1f", "2/3", "1/3", 0.5], ["Cl", "6l", 0.3981, 0.0624, 0.7002]]}}, "notes_on_the_results": {"notes": ["Through its 6 Cl, Tl shares edges with 3 Rh. Through its 6 Cl, Rh shares edges with 3 Tl. That count leaves out Rb.", "Spin–orbit coupling changes the gap by at most a third, and on average narrows the direct gaps by under a third of the least one, so the bands are taken not to be inverted by it.", "In r²SCAN+rVV10, a gap as narrow as this crystal's is often half the real one, or less."], "on_the_method": {"known_error": "On compounds with a large volume per atom in our tests, it missed measured formation enthalpies by 0.06 eV per atom and volumes by 1.7% on average. Its competing phases and elements may have used any of our builds. Put on one zero, their energies agreed within 0.13 meV per atom in nine of ten, but about one magnetic run in fifty ended in another state."}}, "run_times": {"relaxation_and_ground_state": ["The learned potential PET-MAD, first guess at the structure, which DFT may not use (9 atoms): 16 s on 4 vCPUs (Intel Xeon).", "Our DFT code, r²SCAN+rVV10 single point, 5 runs: from 12 s (9 atoms, 4×4×4 k-mesh, light settings) to 38 s (9 atoms, 150 k-points, spin-polarised) on 4 vCPUs (Intel Xeon), summing to 2.2 min.", "Our DFT code, r²SCAN+rVV10 single point, 4 runs (spin-polarised): from 8 s (18 atoms, 32 k-points, light settings) to 22 s (18 atoms, 75 k-points) on 16 vCPUs, summing to 62 s.", "Our DFT code, r²SCAN+rVV10 relaxation (9 atoms, 81 k-points, spin-polarised, 6 steps): 17 s on 16 vCPUs (Intel Xeon).", "Our DFT code, r²SCAN+rVV10 single point with band energies, 3 runs (18 atoms, spin-polarised): from 9 s (32 k-points, bands at 8 k-points) to 46 s (75 k-points, bands at 37 k-points) on 16 vCPUs, summing to 94 s.", "Our DFT code, r²SCAN+rVV10+SOC single point with band energies, 2 runs (18 atoms, 32 k-points): 36 s (with a search for the band edges over many further k-points) and 43 s (bands at 8 k-points) on 16 vCPUs (Intel Xeon).", "Together these used 77 vCPU-minutes."]}}